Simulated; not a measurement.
{"property": "XPS core-level shifts at a defect", "host": "monoclinic HfO₂", "formula": "HfO2", "space_group": "P2_1/c", "defect": "Nb on a site of Hf next to a vacancy of Hf", "symbol": "Nb_Hf–v_Hf(-3)", "charge": -3, "series": ["Core-level shifts of Nb in monoclinic HfO₂", "Core-level shifts of the host's atoms around a guest on a site of Hf next to a vacancy of Hf in monoclinic HfO₂"], "method": "Every value is calculated by DFT, and not measured, in the plane-wave PAW program VASP 6.6.1. The cell has 144 sites, on a lattice from r²SCAN in our DFT code, with one mean-value k-point, a cutoff of 410 eV and the PAW files Hf_sv_GW, Nb_sv and O. The start is the lowest state of this charge in an earlier search of many sites, shapes and spins, in r²SCAN and HSE06. Its relaxation is in the meta-GGA r²SCAN, as a closed shell. That state's bonds, charges and core levels are used to choose at most three atoms, within 5.5 Å of the defect. On that structure, r²SCAN, the screened hybrid HSE06 and the GGA PBEsol give each one's binding energy as the difference of two total energies (ΔSCF), without and with a whole core hole. Its electron leaves the cell, the valence electrons relax, and the atoms and the other core electrons are held. The hole has no spin, and there is no spin–orbit coupling. Such an energy holds a constant of the PAW file, so only its shift is given, from a reference in the same supercell. Our own code aligns each cell with the perfect one by its far atoms' core levels, and takes out the potential of a charged defect's images, as Kumagai and Oba's point charges (Phys. Rev. B 89, 195205) in the crystal's calculated static permittivity. Bader charges are from critic2, with the smooth valence density summed in the whole density's basins, so they can differ from all-electron ones. The warm-ups start from neutral atoms' density, which in a charged cell draws a harmless warning from VASP's mixer (BRMIX).", "definitions": "A positive shift is to a higher binding energy. It's that between two peaks of one sample, with one Fermi level, in the limit of few defects. A defect that moves the Fermi level also moves all the peaks together, which isn't counted. A charged defect's own potential is counted, with no screening by free carriers or by a nearby defect of the other sign. The initial-state part is from the Kohn–Sham core level in the ground state, and the screening part is the rest, which is negative where the electrons screen the hole better than at the reference. The final state is the one that an SCF with a closed shell reached, and there are no satellites, widths or intensities. Few atoms lie beside a dilute defect, so a shift doesn't show that its peak could be seen. A small v is a vacancy.", "lab_check": "This method missed its lab check, whose mark was a mean miss of 25%. On 36 shifts of a host's atom with one or two known bonds changed, r²SCAN's mean miss was 0.63 eV, or 56% of the measured shifts' mean size (59% in HSE06 and 52% in PBEsol). Of the 34 that were measured at 0.3 eV or more, it gave 33 the right sign and 1 almost no shift, but it gave the smaller shift of Si–H in silicon the wrong sign. All are lines of O, C, Si, Ge or As, so no metal's line was checked, and none was measured at a lone defect in a bulk crystal. They are of the same bond at a surface, at an interface or in a film, where its strain, screening and charge differ. Our shift was too large in 13 of the 14 where our defect was charged (mostly O–H), and too small in 15 of the 22 where it was neutral. On 6 shifts between two forms of a guest, mostly in heavily doped or implanted samples, r²SCAN's mean miss was 2.55 eV (89%), with every sign right. Most of that miss is from two shifts in SiO₂ between forms of opposite charge, which it made about 2.5 times too large.", "known_error": "In our tests in r²SCAN, a cell about twice as large moved 35 shifts at 16 charged defects by a mean 0.02 eV (1.5% of their mean size) and at most 0.08, and 12 shifts at 6 neutral ones by a mean 0.04 eV (6%) and at most 0.15, at a deep defect in silicon. A cutoff of 600 eV with harder PAW files for the light elements moved 20 shifts by a mean 0.01 eV (0.7%). Like atoms' core levels in the perfect cells differ by up to 0.04 eV, and mostly by under 0.01, so a shift of under 0.1 eV means little. Searching 61 defects again, with three times the random moves, found a lower state at 7 of their 183 stable charges (4%).", "lines": [{"line": "Nb 3d", "atom": "Nb1", "which": "the defect's own Nb", "neighbours_in_r²SCAN": "7 O at 1.81 to 2.40 Å", "Bader_charge_in_r²SCAN_e": 2.78, "against": "the line of Nb_Hf(+1) in the same crystal", "shift_eV": {"r²SCAN": -1.27, "HSE06": -1.34, "PBEsol": -1.24}, "agreement_between_methods": "The three methods agree on the sign. They span 0.10 eV, or 8% of their mean size.", "parts_in_r²SCAN_eV": {"initial_state": -1.41, "screening": 0.14}, "alignment_and_images_included_in_r²SCAN_eV": -0.9, "reference_sites_in_r²SCAN": [{"neighbours": "7 O at 1.93 to 2.24 Å", "Bader_charge_e": 2.83}]}, {"line": "O 1s", "atom": "O3", "which": "the O whose bonds the defect changes most, or one of several such, which is on or near a site of its own, 1.9 Å from the nearest part of the defect", "neighbours_in_r²SCAN": "1 Nb at 1.85 Å and 1 Hf at 2.02 Å", "Bader_charge_in_r²SCAN_e": -1.1, "against": "the line of O on the same kind of site in the perfect crystal", "shift_eV": {"r²SCAN": -0.76, "HSE06": -0.77, "PBEsol": -0.77}, "shift_from_the_mean_line_of_all_its_sites_eV": {"r²SCAN": -1.0, "HSE06": -1.03, "PBEsol": -1.0}, "agreement_between_methods": "The three methods agree on the sign. They span 0.01 eV, or 1% of their mean size.", "parts_in_r²SCAN_eV": {"initial_state": -0.39, "screening": -0.37}, "alignment_and_images_included_in_r²SCAN_eV": -0.71, "reference_sites_in_r²SCAN": [{"share": 0.5, "neighbours": "4 Hf at 2.14 to 2.25 Å", "Bader_charge_e": -1.35, "shift_from_the_mean_eV": 0.24}, {"is_this_atom's": true, "share": 0.5, "neighbours": "3 Hf at 2.04 to 2.14 Å", "Bader_charge_e": -1.29, "shift_from_the_mean_eV": -0.24}]}, {"line": "O 1s", "atom": "O5", "which": "of the O at and around the defect, the one with the largest initial-state shift, which is on or near a site of its own, 2.1 Å from the nearest part of the defect", "neighbours_in_r²SCAN": "2 Hf at 1.93 to 2.00 Å", "Bader_charge_in_r²SCAN_e": -1.2, "against": "the line of O on the same kind of site in the perfect crystal", "shift_eV": {"r²SCAN": -1.62, "HSE06": -1.67, "PBEsol": -1.57}, "shift_from_the_mean_line_of_all_its_sites_eV": {"r²SCAN": -1.87, "HSE06": -1.93, "PBEsol": -1.8}, "agreement_between_methods": "The three methods agree on the sign. They span 0.10 eV, or 6% of their mean size.", "parts_in_r²SCAN_eV": {"initial_state": -1.49, "screening": -0.13}, "alignment_and_images_included_in_r²SCAN_eV": -0.69, "reference_sites_in_r²SCAN": [{"share": 0.5, "neighbours": "4 Hf at 2.14 to 2.25 Å", "Bader_charge_e": -1.35, "shift_from_the_mean_eV": 0.24}, {"is_this_atom's": true, "share": 0.5, "neighbours": "3 Hf at 2.04 to 2.14 Å", "Bader_charge_e": -1.29, "shift_from_the_mean_eV": -0.24}]}], "structure_in_r²SCAN": {"shape": "One Nb lies on a 7-fold site of Hf, with 7 O at 1.81 to 2.40 Å. A 7-fold site of Hf is empty, 3.08 Å from the Nb.", "largest_force_eV_per_Å": 0.02, "triplet_above_the_closed_shell_at_this_structure_and_k_point_eV": 3.9, "nearest_and_most_shifted_atoms": {"columns": "atom, x, y and z (Å from the defect's middle), Bader charge (e), and initial-state shift (eV; Hf 4f, Nb 3d and O 1s) from its own site in the perfect crystal, or for one of the defect's own atoms from its reference", "rows": ["Nb1 1.130 -0.223 1.024 +2.78 -1.41", "O2 -0.301 0.878 1.105 -1.10 -0.12", "O3 0.720 -0.853 -0.668 -1.10 -0.39", "O4 0.158 -1.714 1.836 -1.25 -0.03", "O5 0.024 1.865 -1.726 -1.20 -1.49", "O6 2.403 1.320 -0.038 -1.36 -0.51", "O7 1.990 1.244 2.545 -1.35 -0.61", "O8 2.996 -1.340 0.167 -1.36 -0.73", "O9 -1.865 -1.356 -2.586 -1.27 -1.31", "O10 -2.841 1.456 0.120 -1.30 -1.21", "O11 2.440 -1.251 2.759 -1.35 -0.51", "O12 -2.341 -1.460 0.238 -1.27 -1.12", "O13 -2.427 1.387 -2.804 -1.29 -1.29", "Hf14 -0.695 2.318 -3.532 +2.62 -0.86", "Hf15 -3.273 2.717 -1.440 +2.65 -0.62", "Hf16 1.787 -2.374 -1.458 +2.63 -0.48", "Hf17 1.698 2.788 -1.478 +2.59 -0.90"]}, "references": {"Nb_Hf(+1)": "One Nb lies on a 7-fold site of Hf, with 7 O at 1.93 to 2.24 Å."}, "primitive_cell_Å": ["5.1136 0.0000 -0.0068", "0.0000 5.1816 0.0000", "-0.8647 0.0000 5.2237"], "supercell_matrix": [[-1, 2, -1], [1, 2, 1], [2, -1, -1]], "nearest_image_Å": 12.4}, "run_times": ["r²SCAN relaxation in VASP, with core levels and a triplet's single point, 2 runs (143 to 144 atoms): 762 to 909 s each on 16 vCPUs (AMD EPYC).", "r²SCAN relaxation of the perfect cell in VASP, with core levels and Bader charges (144 atoms): 341 s on 16 vCPUs (AMD EPYC).", "r²SCAN single point in VASP, and its Bader charges in critic2, 3 runs (143 to 144 atoms): 222 to 274 s each on 16 vCPUs (AMD EPYC, Intel Xeon).", "r²SCAN single points without a core hole and with each, in VASP, from a semilocal warm-up, 3 runs (143 to 144 atoms): 610 to 1,154 s each on 16 vCPUs (AMD EPYC, Intel Xeon).", "HSE06 single point without a core hole, in VASP, from a semilocal warm-up, 3 runs (143 to 144 atoms): 1,096 to 1,734 s each on 16 vCPUs (AMD EPYC, Intel Xeon).", "HSE06 single point with a core hole, in VASP, from a semilocal warm-up, 6 runs (143 to 144 atoms): 1,206 to 1,711 s each on 16 vCPUs (AMD EPYC, Intel Xeon).", "PBEsol single points without a core hole and with each, in VASP, from a semilocal warm-up, 3 runs (143 to 144 atoms): 357 to 755 s each on 16 vCPUs (AMD EPYC, Intel Xeon).", "PBEsol single point without a core hole, in VASP, from a semilocal warm-up (144 atoms): 222 s on 16 vCPUs (AMD EPYC)."]}